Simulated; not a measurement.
{"formula": "Cr2C", "space_group": "Pnma", "property": "magnetic ground state among collinear orders", "method": {"name": "r²SCAN", "program": "dft", "known_error": "On metals of V to Ni other than oxides and halides in our tests, it told rightly whether a magnet has a net moment or is an antiferromagnet in 82 of 96, made strong magnets' net moments 14% too large on average, and gave moments to 13 of 22 that have no magnetic order. Its competing phases and elements may have used any of our builds. Put on one zero, their energies agreed within 0.13 meV per atom in nine of ten, but about one magnetic run in fifty ended in another state."}, "notes": ["The moments are spins alone, and a site's is that within a sphere whose radius is about 0.4 of its atom's shortest bond.", "A label such as Cr1 counts that element's sites, in the structure's order.", "r²SCAN puts the magnetic metals Cr, Fe and Co too low in energy beside many of their compounds, so one that has been made can seem unstable, most of all where that element is among its competing phases.", "Plain r²SCAN's moments in the antiferromagnetic metals that we tested were about right where the measured ones are large, but 1 to 2 μB too high where those are about 2 μB or less. Plain r²SCAN also gives moments, small or large, to many metals that have no magnetic order."], "caution": "Some of these results are doubtful; see the notes after them.", "structure": {"cell": {"a": 5.717, "b": 2.793, "c": 6.968}, "sites": [["Cr", "4c", 0.0077, 0.25, 0.1782], ["Cr", "4c", 0.3396, 0.25, 0.9541], ["C", "4c", 0.1992, 0.25, 0.6687]], "relaxed_in": "r²SCAN", "starting_structure": "a calculated one from the Alexandria database"}, "values": {"magnetic_order": "antiferromagnetic", "kind_of_order_is_decided_in_this_method": true, "net_moment_μB_per_formula_unit": 0.0, "site_moments_μB": {"Cr1": [1.66, -1.66], "Cr2": [0.86, -0.86], "C": [0.14, -0.14]}, "list_of_orders": [{"order": "the ground state's order (spins opposed in all of the Cr2–Cr2 pairs at 2.38 Å and none of the Cr1–Cr2 pairs at 2.42 Å)", "energy_meV_per_magnetic_atom": -40}, {"order": "spins opposed in half of the Cr2–Cr2 pairs at 2.38 Å, all of the Cr1–Cr2 pairs at 2.42 Å and all of the Cr2–Cr2 pairs at 3.98 Å (0.5 to 1.4 μB on Cr)", "energy_meV_per_magnetic_atom": -33}, {"order": "spins opposed in half of the Cr2–Cr2 pairs at 2.38 Å, all of the Cr1–Cr2 pairs at 2.42 Å and none of the Cr2–Cr2 pairs at 3.98 Å", "energy_meV_per_magnetic_atom": -32}, {"order": "parallel spins (0.9 μB on only half of the Cr)", "energy_meV_per_magnetic_atom": 0}]}, "ground_state": {"method": "r²SCAN", "program": "dft", "energy_above_hull_meV_per_atom": 102}, "notes_on_the_results": {"notes": ["By their coarse meshes of k-points, the list's energies can be several meV off.", "Another structure of this formula, one built by analogy with a form of V₂C, in space group Pbcn, lies 97 meV per atom below the crystal.", "Spins are opposed in all of the Cr2–Cr2 pairs at 2.39 Å and in none of the Cr1–Cr2 pairs at 2.46 Å. The spins form alternating (010) layers, 1.4 Å apart.", "This is the lowest state found from 60 collinear starts. The list's distances and energies, per Cr, are from rougher runs with fewer k-points, on the structure relaxed from parallel spins. With the two compared states relaxed and with the full k-points, this state lies 50 meV per Cr below parallel spins. The list leaves out further states, from −16.5 up."]}}